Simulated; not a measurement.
{"formula": "Sc2GeTe4", "space_group": "C2/m", "property": "surface energy and band edges", "of": {"face": "(2 0 -1)", "termination": "Te, with Sc at 0.33 Å beneath it as cut"}, "method": {"name": "r²SCAN+rVV10 on a slab, with HSE06 for the band edges that are marked so", "program": "dft", "known_error": "In our tests on ten faces, ionisation energies were on average 0.4 eV off in HSE06 and 0.8 in r²SCAN, and up to 1.1 and 1.7 too low (MgO), and seven faces' affinities 0.3 and 0.4 eV off on average, and up to 0.9 and 1.2; the surface energy is untested."}, "notes": ["The cut breaks 6.1 Sc–Te (2.94 Å) bonds per nm², for the two new faces together.", "The slab is bare and stoichiometric. A learned potential (PET-OMat) chose its cut and starting positions, from which r²SCAN+rVV10 relaxed it, with its middle held. A reconstruction may have been missed.", "The remaining notes are on the crystal's structure and ground state.", "With spin–orbit coupling a gap in r²SCAN+rVV10 is usually too narrow, so it needn't be nearer the real one than the gap without."], "caution": "The crystal's structure or ground state is in some doubt; see the notes after the results.", "structure": {"cell": {"a": 15.418, "b": 4.139, "c": 7.21, "beta": 116.27}, "sites": [["Sc", "4i", 0.2596, 0, 0.2782], ["Ge", "2a", 0, 0, 0], ["Te", "4i", 0.1211, 0, 0.4554], ["Te", "4i", 0.3653, 0, 0.0242]], "relaxed_in": "r²SCAN+rVV10", "starting_structure": "a calculated one from the Alexandria database", "slab": {"atoms": 28, "thickness_A": 25.3, "surface_cell": {"a": 4.14, "b": 8.15, "gamma": 75.3}}}, "values": {"surface_energy_J_per_m2": 0.41, "ionisation_energy_eV": 4.94, "electron_affinity_eV": 4.47, "ionisation_energy_hse06_eV": 5.03, "electron_affinity_hse06_eV": 4.23, "gap_at_face_eV": 0.46, "tensile_surface_stress_averaged_over_directions_N_per_m": 0.8, "outer_atoms_move_out_from_slab_middle_A": {"Te": 0.13}}, "ground_state": {"method": "r²SCAN+rVV10", "program": "dft", "energy_above_hull_meV_per_atom": 52, "magnetic_order": "none"}, "notes_on_the_results": {"notes": ["The values leave out spin–orbit coupling, which takes the crystal's gap from 0.46 to 0.34 eV, and can move both band edges.", "The remaining notes are on the crystal's structure and ground state.", "In r²SCAN+rVV10, a gap as narrow as this crystal's is often half the real one, or less."]}, "run_times": {"this_property": ["The learned potential PET-OMat, first guess at the structure, which DFT may not use (7 atoms): 9 s on 4 vCPUs (Intel Xeon).", "The learned potential PET-OMat, screening and relaxations of candidate slabs, 3 runs (at most 128 atoms): from 38 s (1 face) to 2.0 min (15 faces) on 16 vCPUs (AMD EPYC), summing to 3.5 min.", "r²SCAN+rVV10 relaxation in a fixed cell (28 atoms, 12 k-points, cell with vacuum, 4 steps): 89 s on 4 vCPUs (Intel Xeon 6975P-C).", "r²SCAN+rVV10 relaxation in a fixed cell, 5 runs (cell with vacuum): from 27 s (21 atoms, 18 k-points, 6 steps) to 85 s (84 atoms, 6 k-points, 4 steps) on 16 vCPUs, summing to 4.1 min.", "r²SCAN+rVV10 single point, 2 runs (cell with vacuum): 22 s (21 atoms, 8 k-points) and 82 s (28 atoms, 16 k-points) on 4 vCPUs.", "r²SCAN+rVV10 single point, 6 runs (cell with vacuum): from 12 s (28 atoms, 6 k-points) to 89 s (84 atoms, 12 k-points) on 16 vCPUs (AMD EPYC), summing to 3.5 min.", "r²SCAN+rVV10 single point (56 atoms, 12 k-points, cell with vacuum): 4 s on one H100 GPU.", "r²SCAN+rVV10 single point, 3 runs: from 26 s (7 atoms, 168 k-points) to 47 s (14 atoms, 80 k-points) on 4 vCPUs (Intel Xeon), summing to 1.8 min.", "r²SCAN+rVV10 single point with band energies, 3 runs (cell with vacuum): from 31 s (28 atoms, 28 k-points, bands at 35 k-points) to 3.1 min (84 atoms, 12 k-points, bands at 17 k-points) on 16 vCPUs (AMD EPYC), summing to 4.7 min.", "r²SCAN+rVV10 single point with band energies, 2 runs (7 atoms, bands at 1 k-point): 10 s (80 k-points) and 11 s (108 k-points) on 4 vCPUs (AMD EPYC).", "HSE06 single point with band energies (7 atoms, 80 k-points, bands at 5 k-points): 29 s on 16 vCPUs (AMD EPYC).", "HSE06 single point, 3 runs (cell with vacuum): from 42 s (21 atoms, 8 k-points) to 3.2 min (56 atoms, 4 k-points) on 16 vCPUs (AMD EPYC), summing to 5.2 min.", "Together these used 6.1 vCPU-hours and 4 s of an H100.", "These runs were for 3 cuts of its faces together."]}}